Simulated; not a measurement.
{"formula": "BaSnS3", "space_group": "Pnma", "property": "point defect", "of": {"defect": "Sn on S's site", "site": ["S", "4c", 0.4719, 0.25, 0.1011]}, "method": {"name": "r²SCAN+rVV10 supercell at one k-point, searched from several starting structures in PBEsol, corrected for its size, and set against HSE06's band edges", "program": "VASP 6.6.1, with our DFT code for the band edges and the permittivity, and pydefect 0.10.1 for the correction"}, "notes": ["Charges from +4 to −2 were calculated, in a supercell of 80 atoms whose images lie 11.6 Å apart. There, at one mean-value k-point, away from Γ, VASP relaxed 26 defect structures with PBEsol, and then, with r²SCAN+rVV10, the best at each charge that the defect held. A relaxation stops, often at its first step in the second functional, once it is predicted to gain under 4 meV more in the first or 8 meV in the second, and that gain is counted. One that runs out of steps may have up to 50 meV left. The size correction (after Kumagai and Oba) uses a static permittivity of 12 to 20 by axis. Of three sites it is on the one that is lowest at a charge of −2, by 0.60 and 1.30 eV in PBEsol. Its other charges were started only there, and on another site its levels may differ.", "The remaining notes are on the crystal's structure and ground state.", "The gap in r²SCAN+rVV10 is typically 20 to 30% too narrow, by our tests."], "caution": "Some of these results are doubtful; see the notes after them.", "values": {"host_band_gap_eV": 1.69, "stable_charges": null, "transition_levels": [{"charges": "+4/+2", "above_valence_band_eV": 0.65, "below_conduction_band_eV": 1.04}, {"charges": "+2/+1", "above_valence_band_eV": null, "below_conduction_band_eV": null}, {"charges": "+1/0", "above_valence_band_eV": null, "below_conduction_band_eV": null}, {"charges": "0/-1", "above_valence_band_eV": 1.48, "below_conduction_band_eV": 0.2}, {"charges": "-1/-2", "above_valence_band_eV": 1.62, "below_conduction_band_eV": 0.06}], "formation_energy_with_fermi_level_at_valence_band_top_eV": {"+4": -1.22, "+3": -0.49, "+2": 0.08, "+1": null, "0": 2.22, "-1": 3.71, "-2": 5.33}, "formation_energy_with_fermi_level_in_mid_gap_eV": null, "growth_for_these_energies": {"favours_the_defect": "most", "chemical_potentials_from_elements_at_0_K_eV": {"Sn": -0.36, "S": -0.71}, "in_equilibrium_with": ["solid Ba₂SnS₄ from the Materials Project", "solid BaSn₂S₃ from the Materials Project"]}, "opposite_growth": {"chemical_potentials_from_elements_at_0_K_eV": {"Sn": -1.58, "S": 0.0}, "in_equilibrium_with": ["elemental S", "solid BaS₃ from the Materials Project"], "adds_to_formation_energy_eV": 1.93}, "unpaired_electrons": {"+4": 0, "+2": 0, "+1": 1, "0": 0, "-1": 1, "-2": 0}}, "structure": {"cell": {"a": 8.533, "b": 3.933, "c": 14.56}, "sites": [["Ba", "4c", 0.0775, 0.25, 0.174], ["Sn", "4c", 0.3322, 0.25, 0.9427], ["S", "4c", 0.21, 0.25, 0.7903], ["S", "4c", 0.3387, 0.25, 0.5025], ["S", "4c", 0.4719, 0.25, 0.1011]], "relaxed_in": "r²SCAN+rVV10", "starting_structure": "a calculated one from the Materials Project"}, "ground_state": {"method": "r²SCAN+rVV10", "program": "our DFT code", "energy_above_hull_meV_per_atom": 0, "magnetic_order": "none"}, "notes_on_the_results": {"notes": ["Aligned by the mean electrostatic potential, HSE06's valence-band top lies 0.37 eV below r²SCAN+rVV10's, and its conduction-band bottom 0.16 eV above r²SCAN+rVV10's, whose gap is 1.16 eV with the supercell's settings. These values leave out spin–orbit coupling, which hardly changes the ground state's gap. Unless it is said below, a deep level stays put while those edges move, so its depth changes by that edge's shift.", "The level (+4/+2) takes more than one electron at once, but there the charge +3 lies 0.08 eV higher, so near that a negative U isn't shown. The charges' crossing (+2/0) lies 1.07 eV above the valence-band top.", "At a charge of −2, it has 1 S at 2.62 Å, 2 Sn at 2.77 Å and 1 Ba at 3.37 Å, where S had 3 Sn at 2.60 to 2.66 Å and 2 Ba at 3.40 to 3.53 Å (of which 1 Ba is now 3.74 Å away and 1 Sn is now 3.36 Å away), and lies 0.8 Å off the site. At a charge of −1, with one unpaired electron and 45% of the atoms' spin on one Sn and one S, it has 1 S at 2.59 Å, 2 Sn at 2.76 Å and 1 Ba at 3.39 Å, where S had 3 Sn at 2.60 to 2.66 Å and 2 Ba at 3.40 to 3.53 Å (of which 1 Ba is now 3.73 Å away and 1 Sn is now 3.48 Å away), and lies 0.8 Å off the site. At a charge of 0, it has 2 S at 2.51 to 2.67 Å, 2 Sn at 2.67 to 2.76 Å and 1 Ba at 3.72 Å, where S had 3 Sn at 2.60 to 2.66 Å and 2 Ba at 3.40 to 3.53 Å (of which 1 Ba is now 4.49 Å away and 1 Sn is now 3.50 Å away), and lies 1.4 Å off the site, and one Sn atom has moved 0.9 Å off its site. At a charge of +2, it has 2 S at 2.47 to 2.75 Å, 2 Sn at 2.72 to 2.83 Å and 1 Ba at 3.55 Å, where S had 3 Sn at 2.60 to 2.66 Å and 2 Ba at 3.40 to 3.53 Å (of which 1 Ba is now 4.23 Å away and 1 Sn is now 4.06 Å away), and lies 1.3 Å off the site. At a charge of +4, it has 3 S at 2.49 to 2.61 Å and 1 Ba at 3.53 Å, where S had 3 Sn at 2.60 to 2.66 Å and 2 Ba at 3.40 to 3.53 Å (of which 1 Ba is now 3.61 Å away and 3 Sn are now 3.06 to 4.43 Å away), and lies 1.5 Å off the site. At a charge of +1 the defect has the localised electron. 25% of its orbital is on one Sn, with 18% on one S and 16% in all on two more Sn nearby. The first Sn's 2 bonds to S, of 2.47 to 2.75 Å, lengthen by between 0.05 and 0.60 Å. The angle between those two bonds closes from 84° to 73°.", "The following capture's numbers are only for information, and aren't settled, since the energy of one of its two charges isn't. At a charge of +1 the defect can capture a hole from the valence-band top, which frees 0.94 eV. The atoms then move, by 6.1 amu^½ Å in mass-weighted distance, and give 0.55 eV to phonons, so the emission peaks at 0.39 eV. Of that relaxation, 0.10 eV is the correction for the cell's size, mostly for the ions' polarisation beyond it. The motion and its forces are only those within the cell. By the forces that set off that motion, the phonons' mean energy is 18 meV, and so the Huang–Rhys factor is 31. That makes the band 0.23 eV wide at half its height in the cold, and 0.40 eV at 300 K. The two states' parabolas cross 0.07 eV up, which is the classical barrier to capture without light. Any error in HSE06's gap passes into these energies.", "That near the conduction-band bottom, and at so high a charge, (−1/−2) may not lie in the gap at all, given the error of the correction for the cell's size.", "At a charge of +1 the electron is loosely trapped. In our tests such ones came out up to 1.1 eV deeper than in HSE06, so that charge's energy and levels aren't settled. That charge may be the lowest in mid-gap, so the energy there isn't settled.", "These numbers aren't settled, and are only for information. The charges that came out stable are +4, +2, +1, 0, −1 and −2. With the Fermi level at the valence-band top, the formation energy came out at 1.02 eV at a charge of +1. A localised carrier's energy is from an orbital of the distorted cell without it, and moves with its band edge from r²SCAN to HSE06. Counted from the valence-band top, the runs put the level (+2/+1) at 0.94 eV and the level (+1/0) at 1.21 eV. In mid-gap the formation energy came out at 1.76 eV.", "With the Fermi level less than 0.30 eV above the valence-band top its energy is below zero, so it would form until it had pushed the Fermi level back.", "The size correction reaches 1.6 eV, so the energy at a charge of +4 is less sure. The level (−1/−2) lies inside r²SCAN's own conduction band, and would leave the gap if it moved with that edge to HSE06's. The charge −1 is stable by only 0.07 eV, which is within this method's error, so it may not be stable at all. No charge more positive than +4 was calculated, though it may reach one, so a level may be missing, and the formation energy too high. Only the nearest neighbours are listed, so longer bonds may be left out."], "on_the_method": {"known_error": "This sort of defect wasn't checked systematically, but donors' levels deeper than 0.1 eV were 0.4 eV from measured ones on average, and anion vacancies' 0.6 eV; formation energies were 0.5 eV off for Schottky and Frenkel pairs, nearly all in halides, and a like calculation of neutral oxygen vacancies was 0.8 eV off."}}, "run_times": {"this_property": ["Our DFT code, r²SCAN single point, 2 runs (20 atoms): 16 s (20 k-points) and 21 s (84 k-points) on 4 vCPUs (AMD EPYC).", "Our DFT code, r²SCAN single point with band energies, 2 runs (20 atoms, 20 k-points): 7 s (bands at 25 k-points) and 12 s (bands at 46 k-points) on 16 vCPUs (AMD EPYC).", "Our DFT code, r²SCAN single point with band energies (20 atoms, 20 k-points, bands at 7 k-points): 9 s on 4 vCPUs (AMD EPYC).", "Our DFT code, HSE06 single point with band energies (20 atoms, 32 k-points, bands at 4 k-points): 2.7 min on 32 vCPUs (AMD EPYC).", "Our DFT code, r²SCAN single point with band energies (20 atoms, 42 k-points, bands at 4 k-points): 19 s on 4 vCPUs (AMD EPYC).", "Our DFT code, r²SCAN DFPT Γ-point phonons, permittivity and Born charges with their ground state (20 atoms, 48 k-points, further k-points of its own for the field's response): 87 s on 16 vCPUs (AMD EPYC).", "pydefect, finite-size charge corrections, 31 runs: 2 to 10 s each on 4 vCPUs, summing to 95 s.", "Its runs, timed or not, include those on the perfect crystal, and any on an element, but not those behind its hull of competing phases."]}}